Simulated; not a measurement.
{"material": "NiAl on AlAs(001)", "family": "semiconductors under one contact", "design": {"semiconductor": "AlAs", "face": "(001)", "contact": "NiAl"}, "name": "NiAl on AlAs(001)", "semiconductor": "AlAs", "semiconductor_face": "(001)", "contact": "NiAl", "contact_structure": "CsCl type", "contact_space_group": "Pm-3m", "spin": "none, so any magnetic order is left out", "terminating_element": null, "segregated_element": null, "method": "Periodic cells of alternating semiconductor and contact, each with two interfaces and its own orientation of the contact, which takes the strain. The learned potential PET-MAD chose each cell's endings and arrangement. Our DFT code then relaxed all but the semiconductor's middle in r²SCAN (PAW, 480 eV). A barrier joins r²SCAN's Fermi level to the bulk's HSE06 band edges through the electrostatic potential in that middle, with spin–orbit coupling in the valence edge. It and the interface energy are means of the cell's two interfaces. The interface energy is against the bulk semiconductor and the strained contact, whose strain energy is the learned potential's, at the chemical potentials given, which are in the middle of any range that is left free, and against the pure element for any added atoms. That with no reservoir has each cell at the potentials that favour it least, of those that the two crystals allow. A relaxation has settled once its forces are under 0.12 eV/Å and the next step promises under 0.03 eV, or once they are under 0.35 eV/Å and two steps have gained under 0.03 eV.", "check_against_measurements": {"summary": "The calculated electron barriers were compared with 84 published values, for cleanly laid metals and a few silicides on 16 semiconductors, and their difference between two semiconductors under one contact was 0.42 eV off (root mean square), or 0.38 eV without two partly finished cases. Diamond, SiC, GaN and ZnO were then set aside, as their barriers had been 0.6 to 1.2 eV off in separate checks of changing the contact, and on the other eleven it was 0.30 eV off, against 0.58 eV for predicting none, with barriers that were 0.16 eV too low on average, and nearly 0.4 eV on ZnS, ZnTe and CdTe. The difference between two contacts on one III–V crystal was worse than predicting none, and so was that between two nitrides or other such compounds on Si or Ge. On Ge, counting a later comparison, six of the seven contacts that were calculated under 0.35 eV measure 0.49 to 0.60. The ordered alloys, InAs, GaSb, AlSb, AlP, BP, BAs, BeTe, CdSe, the polar faces of CdS, compound contacts on any of these but Si and Ge, hole barriers, interface energies and the effect of changing the face are unchecked.", "properties": {"electron barrier": {"bar": "missed, with an error in a change of 0.42 eV, against a bar of 0.40 and 1.50 for predicting no change, once two partly finished cases are counted", "least_change_taken_as_resolved": "0.45 eV"}}, "failed": {"a barrier's change between two contacts on one III–V crystal": "an error in a change of 0.22 eV, against a bar of 0.40 and 0.17 for predicting no change", "a barrier's change between two nitrides or other such compounds on Si or Ge": "an error in a change of 0.36 eV, against a bar of 0.40 and 0.26 for predicting no change"}}, "notes": ["arsenic's chemical potential is against its layers as r²SCAN relaxed them, which lie much further apart than in grey arsenic", "every interface is clean and at 0 K; the search lets the outer 3 to 4 Å of each crystal mix, which for a reactive metal can take up most or all of the contact, as that may be only 11 Å thick", "the search is short and can miss the lowest arrangement, and the barriers have no image lowering or band bending", "the k-mesh is shifted to leave out the zone's centre, so states at a band's very edge aren't sampled; a negative barrier means that the Fermi level lies in the band, and its size is rough", "VASP supplied the band edges' small steps from the k-mesh to the true extrema, and the spin–orbit shift"], "electron_barrier_eV": 0.95, "hole_barrier_eV": 1.05, "hse06_band_gap_eV": 1.99, "interface_energy_J_per_m2": 1.34, "interface_energy_with_no_reservoir_J_per_m2": 1.69, "values_are": "means over the cells", "cells_without_a_result": 0, "barrier_standard_error_eV": 0.08, "barrier_standard_error_is": "from the 0.14 eV by which such a contact's cells usually scatter", "chemical_potentials_against_the_elements_eV": {"Al": -0.63, "As": -0.63, "Ni": -0.73}, "cells": [{"contact_face": "(100)", "contact_strains_percent": [-0.9, -0.9], "area_angstrom2": 64.4, "formula": "Al64As36Ni35", "electron_barrier_eV": 1.01, "hole_barrier_eV": 0.98, "interface_energy_J_per_m2": 1.33, "rough_electron_barriers_at_the_semiconductors_upper_and_lower_faces_from_the_field_in_its_middle_eV": [0.94, 1.08], "k_mesh": [4, 4, 1], "largest_force_eV_per_angstrom": 0.06, "relaxation_settled": true, "thickest_mixed_layer_angstrom": 0.0, "contact_atoms": 67, "contact_atoms_over_3.6_angstrom_from_the_semiconductors": 48, "structure_from_the_learned_potential": {"lattice_angstrom": [[8.028, 0.0, 0.0], [0.0, 8.028, 0.0], [2.015, 2.001, 36.663]], "species": ["Ni", "Ni", "Ni", "Ni", "Ni", "Ni", "Ni", "Ni", "Al", "Al", "Al", "Al", "Al", "Al", "Al", "Al", "Ni", "Ni", "Ni", "Ni", "Ni", "As", "As", "As", "As", "Al", "Al", "Al", "Al", "As", "As", "As", "As", "Al", "Al", "Al", "Al", "As", "As", "As", "As", "Al", "Al", "Al", "Al", "As", "As", "As", "As", "Al", "Al", "Al", "Al", "As", "As", "As", "As", "Al", "Al", "Al", "Al", "As", "As", "As", "As", "Al", "Al", "Al", "Al", "As", "As", "As", "As", "Al", "Al", "Al", "Al", "As", "As", "As", "As", "Al", "Al", "Al", "Al", "As", "As", "As", "As", "Ni", "Ni", "Ni", "Ni", "Ni", "Ni", "Al", "Al", "Al", "Al", "Al", "Al", "Al", "Al", "Ni", "Ni", "Ni", "Ni", "Ni", "Ni", "Ni", "Ni", "Al", "Al", "Al", "Al", "Al", "Al", "Al", "Al", "Ni", "Ni", "Ni", "Ni", "Ni", "Ni", "Ni", "Ni", "Al", "Al", "Al", "Al", "Al", "Al", "Al", "Al"], "cartesian_positions_angstrom": [[6.015, 6.023, -15.476], [2.001, 2.009, -15.46], [2.002, 6.023, -15.444], [6.015, 2.009, -15.443], [8.002, 0.019, -15.395], [8.002, 3.999, -15.395], [4.027, 0.019, -15.394], [4.026, 3.998, -15.395], [7.976, 6.023, -14.002], [4.053, 6.022, -14.001], [2.001, 0.024, -13.973], [2.001, 3.992, -13.973], [8.014, 2.009, -13.948], [4.014, 2.009, -13.948], [6.015, 4.006, -13.907], [6.016, 8.037, -13.907], [3.978, 7.998, -12.644], [0.028, 4.046, -12.644], [3.976, 4.046, -12.644], [0.029, 7.997, -12.644], [2.001, 6.023, -12.568], [4.016, 2.01, -11.393], [8.023, 2.01, -11.393], [7.936, 6.023, -11.358], [4.098, 6.024, -11.359], [6.02, 2.004, -9.994], [2.005, 2.005, -9.993], [2.004, 6.02, -9.966], [6.017, 6.017, -9.826], [2.007, 4.008, -8.548], [2.006, 8.031, -8.548], [6.02, 3.974, -8.504], [6.02, 0.035, -8.503], [3.997, 4.013, -7.105], [0.016, 4.013, -7.105], [3.997, 0.002, -7.105], [0.015, 0.002, -7.104], [4.012, 6.021, -5.684], [4.01, 2.007, -5.682], [8.029, 6.021, -5.684], [8.031, 2.007, -5.682], [6.021, 2.007, -4.257], [6.021, 6.021, -4.257], [2.007, 2.007, -4.257], [2.007, 6.021, -4.257], [6.021, 4.014, -2.838], [6.021, 0.0, -2.838], [2.007, 4.014, -2.838], [2.007, 0.0, -2.838], [0.0, 0.0, -1.419], [0.0, 4.014, -1.419], [4.014, 0.0, -1.419], [4.014, 4.014, -1.419], [0.0, 2.007, 0.0], [0.0, 6.021, 0.0], [4.014, 2.007, 0.0], [4.014, 6.021, 0.0], [2.007, 6.021, 1.419], [2.007, 2.007, 1.419], [6.021, 6.021, 1.419], [6.021, 2.007, 1.419], [2.007, 0.0, 2.838], [2.007, 4.014, 2.838], [6.021, 0.0, 2.838], [6.021, 4.014, 2.838], [4.014, 4.014, 4.257], [4.014, 0.0, 4.257], [8.028, 4.014, 4.257], [8.028, 0.0, 4.257], [4.014, 6.018, 5.687], [4.015, 2.009, 5.687], [8.028, 6.023, 5.687], [8.028, 2.004, 5.687], [6.021, 2.007, 7.103], [6.021, 6.02, 7.103], [2.008, 2.006, 7.103], [2.008, 6.021, 7.103], [5.988, -0.001, 8.527], [2.04, -0.001, 8.529], [1.974, 4.013, 8.527], [6.054, 4.013, 8.529], [4.013, 4.017, 9.862], [8.026, 0.003, 9.862], [4.015, 8.028, 10.006], [0.002, 4.014, 10.006], [4.018, 2.096, 11.38], [0.002, 1.917, 11.381], [0.004, 6.11, 11.38], [4.016, 5.93, 11.381], [4.018, -0.0, 12.591], [0.002, 4.013, 12.592], [6.02, 2.002, 12.661], [2.008, 2.003, 12.66], [6.022, 6.016, 12.66], [2.006, 6.015, 12.661], [6.0, 4.01, 13.979], [1.986, 8.023, 13.977], [6.042, 8.023, 13.979], [2.027, 4.009, 13.98], [0.0, 1.968, 14.02], [4.014, 5.982, 14.019], [-0.0, 6.051, 14.022], [4.014, 2.038, 14.021], [2.008, 6.018, 15.436], [2.008, 2.002, 15.437], [6.02, 6.017, 15.437], [6.021, 2.003, 15.437], [0.001, 4.01, 15.47], [4.015, 8.024, 15.464], [4.015, 4.01, 15.504], [0.001, -0.004, 15.504], [4.015, 1.995, 16.908], [2.015, -0.004, 16.905], [4.015, 6.024, 16.908], [2.003, 4.01, 16.904], [0.001, 2.009, 16.907], [6.015, -0.004, 16.904], [0.001, 6.011, 16.907], [6.027, 4.01, 16.904], [2.011, 2.002, 18.347], [0.002, -0.004, 18.344], [2.011, 6.018, 18.347], [0.002, 4.009, 18.35], [6.021, 2.002, 18.347], [4.016, -0.004, 18.356], [6.021, 6.018, 18.347], [4.016, 4.01, 18.346], [4.016, 2.001, 19.797], [2.013, -0.004, 19.794], [4.016, 6.018, 19.797], [2.007, 4.01, 19.788], [0.002, 2.005, 19.789], [6.019, -0.004, 19.794], [0.002, 6.013, 19.789], [6.024, 4.01, 19.788]]}, "structure_relaxed_in_r2scan": {"lattice_angstrom": [[8.028, 0.0, 0.0], [0.0, 8.028, 0.0], [2.013, 2.0, 36.659]], "species": ["Ni", "Ni", "Ni", "Ni", "Ni", "Ni", "Ni", "Ni", "Al", "Al", "Al", "Al", "Al", "Al", "Al", "Al", "Ni", "Ni", "Ni", "Ni", "Ni", "As", "As", "As", "As", "Al", "Al", "Al", "Al", "As", "As", "As", "As", "Al", "Al", "Al", "Al", "As", "As", "As", "As", "Al", "Al", "Al", "Al", "As", "As", "As", "As", "Al", "Al", "Al", "Al", "As", "As", "As", "As", "Al", "Al", "Al", "Al", "As", "As", "As", "As", "Al", "Al", "Al", "Al", "As", "As", "As", "As", "Al", "Al", "Al", "Al", "As", "As", "As", "As", "Al", "Al", "Al", "Al", "As", "As", "As", "As", "Ni", "Ni", "Ni", "Ni", "Ni", "Ni", "Al", "Al", "Al", "Al", "Al", "Al", "Al", "Al", "Ni", "Ni", "Ni", "Ni", "Ni", "Ni", "Ni", "Ni", "Al", "Al", "Al", "Al", "Al", "Al", "Al", "Al", "Ni", "Ni", "Ni", "Ni", "Ni", "Ni", "Ni", "Ni", "Al", "Al", "Al", "Al", "Al", "Al", "Al", "Al"], "cartesian_positions_angstrom": [[6.016, 6.024, -15.44], [2.002, 2.01, -15.432], [2.003, 6.024, -15.39], [6.016, 2.01, -15.397], [8.0, 0.025, -15.393], [7.999, 3.994, -15.393], [4.034, 0.025, -15.393], [4.034, 3.994, -15.393], [7.976, 6.024, -13.989], [4.057, 6.024, -13.989], [2.003, 0.034, -13.955], [2.003, 3.985, -13.955], [8.017, 2.01, -13.936], [4.016, 2.01, -13.936], [6.016, 4.02, -13.858], [6.017, 8.028, -13.858], [3.963, 8.005, -12.61], [0.043, 4.043, -12.61], [3.963, 4.043, -12.61], [0.043, 8.005, -12.61], [2.004, 6.024, -12.589], [4.009, 2.01, -11.393], [8.029, 2.01, -11.393], [7.915, 6.024, -11.376], [4.12, 6.023, -11.376], [6.019, 2.008, -10.013], [2.006, 2.009, -9.998], [2.004, 6.023, -10.002], [6.018, 6.022, -9.823], [2.006, 4.017, -8.563], [2.006, 8.028, -8.563], [6.02, 3.974, -8.512], [6.02, 0.043, -8.512], [3.996, 4.012, -7.111], [0.016, 4.012, -7.111], [3.996, 0.003, -7.111], [0.016, 0.003, -7.11], [4.012, 6.022, -5.685], [4.008, 2.008, -5.681], [8.028, 6.021, -5.685], [8.033, 2.008, -5.681], [6.021, 2.007, -4.257], [6.021, 6.021, -4.257], [2.007, 2.007, -4.257], [2.007, 6.021, -4.257], [6.021, 4.014, -2.838], [6.021, 0.0, -2.838], [2.007, 4.014, -2.838], [2.007, 0.0, -2.838], [0.0, 0.0, -1.419], [0.0, 4.014, -1.419], [4.014, 0.0, -1.419], [4.014, 4.014, -1.419], [0.0, 2.007, 0.0], [0.0, 6.021, 0.0], [4.014, 2.007, 0.0], [4.014, 6.021, 0.0], [2.007, 6.021, 1.419], [2.007, 2.007, 1.419], [6.021, 6.021, 1.419], [6.021, 2.007, 1.419], [2.007, 0.0, 2.838], [2.007, 4.014, 2.838], [6.021, 0.0, 2.838], [6.021, 4.014, 2.838], [4.014, 4.014, 4.257], [4.014, 0.0, 4.257], [8.028, 4.014, 4.257], [8.028, 0.0, 4.257], [4.014, 6.016, 5.685], [4.014, 2.011, 5.685], [8.028, 6.025, 5.685], [8.028, 2.003, 5.685], [6.021, 2.007, 7.11], [6.021, 6.02, 7.11], [2.008, 2.007, 7.11], [2.008, 6.02, 7.11], [5.985, -0.0, 8.537], [2.046, -0.0, 8.537], [1.971, 4.013, 8.538], [6.06, 4.013, 8.538], [4.015, 4.013, 9.867], [8.029, -0.001, 9.864], [4.016, 8.027, 10.03], [0.002, 4.013, 10.032], [4.015, 2.106, 11.398], [0.002, 1.903, 11.398], [0.002, 6.123, 11.398], [4.015, 5.919, 11.398], [4.016, -0.002, 12.606], [0.002, 4.012, 12.603], [6.023, 2.004, 12.64], [2.008, 2.005, 12.64], [6.024, 6.017, 12.64], [2.007, 6.017, 12.64], [5.992, 4.011, 13.956], [1.977, 8.024, 13.953], [6.054, 8.024, 13.954], [2.039, 4.011, 13.956], [0.002, 1.97, 14.011], [4.016, 5.981, 14.008], [0.002, 6.051, 14.012], [4.016, 2.04, 14.009], [2.01, 6.017, 15.437], [2.01, 2.003, 15.437], [6.021, 6.017, 15.437], [6.022, 2.004, 15.437], [0.002, 4.01, 15.421], [4.016, 8.024, 15.414], [4.016, 4.011, 15.482], [0.002, -0.003, 15.484], [4.016, 1.994, 16.895], [2.021, -0.004, 16.889], [4.016, 6.027, 16.895], [1.998, 4.01, 16.889], [0.002, 2.013, 16.894], [6.011, -0.004, 16.889], [0.002, 6.008, 16.893], [6.034, 4.01, 16.889], [2.009, 2.0, 18.351], [0.002, -0.004, 18.35], [2.009, 6.021, 18.351], [0.002, 4.01, 18.365], [6.023, 2.0, 18.351], [4.016, -0.004, 18.361], [6.023, 6.021, 18.351], [4.016, 4.01, 18.342], [4.016, 1.998, 19.816], [2.017, -0.004, 19.814], [4.016, 6.022, 19.816], [2.01, 4.01, 19.801], [0.002, 2.008, 19.81], [6.015, -0.004, 19.814], [0.002, 6.012, 19.81], [6.022, 4.01, 19.801]]}}, {"contact_face": "(100)", "contact_strains_percent": [-0.9, -0.9], "area_angstrom2": 80.6, "formula": "Al90As47Ni40", "electron_barrier_eV": 0.88, "hole_barrier_eV": 1.11, "interface_energy_J_per_m2": 1.46, "k_mesh": [4, 4, 1], "largest_force_eV_per_angstrom": 0.038, "relaxation_settled": true, "thickest_mixed_layer_angstrom": 0.0, "contact_atoms": 90, "contact_atoms_over_3.6_angstrom_from_the_semiconductors": 70, "structure_from_the_learned_potential": {"lattice_angstrom": [[4.014, 8.028, 0.0], [-8.028, 4.014, 0.0], [0.418, 2.856, 38.823]], "species": ["Al", "Al", "Al", "Al", "Al", "Al", "Al", "Al", "Al", "Al", "Ni", "Ni", "Ni", "Ni", "Ni", "Ni", "Ni", "Ni", "Ni", "Ni", "Al", "Al", "Al", "Al", "Al", "Al", "Al", "Al", "Al", "Al", "As", "As", "As", "As", "As", "As", "Al", "Al", "Al", "Al", "Al", "As", "As", "As", "As", "As", "Al", "Al", "Al", "Al", "Al", "As", "As", "As", "As", "As", "Al", "Al", "Al", "Al", "Al", "As", "As", "As", "As", "As", "Al", "Al", "Al", "Al", "Al", "As", "As", "As", "As", "As", "Al", "Al", "Al", "Al", "Al", "As", "As", "As", "As", "As", "Al", "Al", "Al", "Al", "Al", "As", "As", "As", "As", "As", "Al", "Al", "Al", "Al", "Al", "As", "As", "As", "As", "As", "Al", "Al", "Al", "Al", "Al", "As", "As", "As", "As", "As", "As", "Al", "Al", "Al", "Al", "Al", "Al", "Al", "Al", "Al", "Al", "Ni", "Ni", "Ni", "Ni", "Ni", "Ni", "Ni", "Ni", "Ni", "Ni", "Al", "Al", "Al", "Al", "Al", "Al", "Al", "Al", "Al", "Al", "Ni", "Ni", "Ni", "Ni", "Ni", "Ni", "Ni", "Ni", "Ni", "Ni", "Al", "Al", "Al", "Al", "Al", "Al", "Al", "Al", "Al", "Al", "Ni", "Ni", "Ni", "Ni", "Ni", "Ni", "Ni", "Ni", "Ni", "Ni"], "cartesian_positions_angstrom": [[-6.016, 5.966, -16.584], [-5.632, 8.776, -16.57], [-2.384, 11.176, -16.563], [2.784, 7.576, -16.557], [-2.773, 8.363, -16.562], [-3.17, 5.548, -16.522], [-0.826, 2.371, -16.512], [-0.409, 5.176, -16.494], [-3.591, 2.741, -16.485], [0.005, 7.97, -16.483], [-4.009, 9.978, -15.198], [-4.393, 7.162, -15.188], [-7.637, 4.762, -15.174], [-4.815, 4.342, -15.047], [0.814, 3.574, -15.039], [1.208, 6.365, -15.014], [-1.197, 9.574, -15.004], [-1.571, 6.8, -14.941], [1.583, 9.145, -14.936], [-1.998, 3.961, -14.897], [-6.011, 5.963, -13.813], [2.851, 7.514, -13.722], [-2.84, 8.425, -13.722], [-2.481, 11.224, -13.702], [-5.539, 8.727, -13.704], [-3.26, 5.613, -13.663], [-0.738, 2.306, -13.654], [-0.36, 5.124, -13.595], [-3.638, 2.802, -13.598], [0.008, 7.986, -13.322], [-4.111, 8.484, -11.56], [-3.936, 11.468, -11.502], [0.011, 6.122, -11.421], [-0.006, 9.9, -11.406], [-4.0, 6.07, -11.279], [-0.028, 1.859, -11.264], [2.114, 6.019, -10.129], [-2.089, 10.071, -10.105], [-1.918, 6.052, -9.892], [-2.104, 1.956, -9.873], [-6.024, 6.008, -9.82], [-2.015, 8.099, -8.548], [2.009, 4.073, -8.542], [-2.002, 4.011, -8.528], [2.002, 7.95, -8.522], [-6.014, 3.961, -8.505], [-4.011, 8.04, -7.103], [-0.01, 8.027, -7.104], [0.003, 4.021, -7.095], [4.004, 8.014, -7.089], [-4.0, 4.011, -7.08], [0.008, 10.028, -5.682], [-4.016, 6.029, -5.691], [-4.014, 10.03, -5.673], [0.004, 2.005, -5.693], [-0.009, 6.025, -5.684], [2.007, 6.021, -4.257], [-2.007, 2.007, -4.257], [-2.007, 6.021, -4.257], [-2.007, 10.034, -4.257], [-6.021, 6.021, -4.257], [2.007, 8.028, -2.838], [-2.007, 4.014, -2.838], [-2.007, 8.028, -2.838], [-6.021, 4.014, -2.838], [2.007, 4.014, -2.838], [-4.014, 8.028, -1.419], [4.014, 8.028, -1.419], [0.0, 4.014, -1.419], [0.0, 8.028, -1.419], [-4.014, 4.014, -1.419], [-4.014, 10.034, 0.0], [0.0, 2.007, 0.0], [0.0, 6.021, 0.0], [-4.014, 2.007, 0.0], [-4.014, 6.021, 0.0], [-2.007, 6.021, 1.419], [-2.007, 10.034, 1.419], [-6.021, 6.021, 1.419], [2.007, 6.021, 1.419], [-2.007, 2.007, 1.419], [-2.007, 8.028, 2.838], [-6.021, 4.014, 2.838], [2.007, 4.014, 2.838], [2.007, 8.028, 2.838], [-2.007, 4.014, 2.838], [0.0, 4.014, 4.257], [0.0, 8.028, 4.257], [-4.014, 4.014, 4.257], [-4.014, 8.028, 4.257], [0.0, 0.0, 4.257], [0.006, 6.024, 5.692], [-4.02, 2.003, 5.693], [-4.018, 6.011, 5.684], [-4.012, 10.034, 5.674], [0.008, 2.015, 5.683], [-2.0, 2.015, 7.084], [-2.011, 6.021, 7.089], [2.022, 6.014, 7.095], [-2.019, 10.038, 7.1], [-6.019, 6.018, 7.106], [2.068, 8.032, 8.519], [-2.003, 4.016, 8.527], [-5.944, 8.028, 8.535], [-6.093, 4.008, 8.54], [-2.063, 8.024, 8.534], [0.008, 8.03, 9.816], [0.044, 3.922, 9.88], [-4.048, 4.106, 9.881], [-4.034, 11.946, 10.117], [-4.0, 8.129, 10.126], [0.118, 6.002, 11.27], [-0.078, 10.057, 11.27], [0.126, 1.998, 11.408], [-4.123, 6.028, 11.414], [2.545, 6.104, 11.519], [-2.503, 9.938, 11.533], [-6.003, 6.013, 13.312], [-3.151, 5.645, 13.594], [-0.827, 2.368, 13.593], [-0.334, 5.266, 13.654], [-3.64, 2.745, 13.656], [-2.745, 8.498, 13.694], [2.791, 7.543, 13.699], [-2.44, 11.195, 13.719], [-5.545, 8.86, 13.718], [0.024, 8.018, 13.808], [-1.987, 4.006, 14.896], [0.857, 3.573, 14.932], [-4.832, 4.438, 14.939], [-7.603, 4.811, 15.003], [-4.397, 7.218, 15.007], [-1.602, 6.821, 15.038], [-2.369, 1.19, 15.04], [1.224, 6.395, 15.177], [-1.181, 9.641, 15.177], [-3.996, 10.026, 15.196], [-6.001, 6.014, 16.486], [-0.764, 2.413, 16.489], [-3.205, 5.597, 16.482], [-0.394, 5.174, 16.51], [-3.574, 2.834, 16.51], [-6.396, 3.234, 16.56], [-5.606, 8.789, 16.561], [-2.795, 8.403, 16.561], [2.839, 7.635, 16.567], [0.024, 8.018, 16.575], [-4.397, 7.19, 17.964], [-4.787, 4.426, 17.955], [-1.169, 9.638, 17.96], [-1.599, 6.783, 17.944], [0.817, 3.587, 17.971], [-7.599, 4.833, 17.979], [-3.992, 10.022, 17.99], [-1.985, 4.006, 17.935], [-2.372, 1.224, 17.955], [1.212, 6.396, 17.967], [-2.775, 8.408, 19.406], [-3.181, 5.604, 19.41], [-3.585, 2.81, 19.405], [0.016, 8.017, 19.399], [-5.6, 8.811, 19.416], [-5.992, 6.014, 19.419], [-6.388, 3.209, 19.41], [-0.392, 5.203, 19.41], [-0.791, 2.408, 19.415], [2.823, 7.621, 19.41], [-4.362, 7.198, 20.865], [-4.767, 4.4, 20.864], [-1.161, 9.617, 20.847], [-1.582, 6.811, 20.875], [0.807, 3.614, 20.861], [-7.604, 4.808, 20.846], [-3.977, 10.012, 20.837], [-2.003, 4.011, 20.876], [-2.412, 1.201, 20.855], [1.195, 6.426, 20.849]]}, "structure_relaxed_in_r2scan": {"lattice_angstrom": [[4.014, 8.028, 0.0], [-8.028, 4.014, 0.0], [0.416, 2.856, 38.867]], "species": ["Al", "Al", "Al", "Al", "Al", "Al", "Al", "Al", "Al", "Al", "Ni", "Ni", "Ni", "Ni", "Ni", "Ni", "Ni", "Ni", "Ni", "Ni", "Al", "Al", "Al", "Al", "Al", "Al", "Al", "Al", "Al", "Al", "As", "As", "As", "As", "As", "As", "Al", "Al", "Al", "Al", "Al", "As", "As", "As", "As", "As", "Al", "Al", "Al", "Al", "Al", "As", "As", "As", "As", "As", "Al", "Al", "Al", "Al", "Al", "As", "As", "As", "As", "As", "Al", "Al", "Al", "Al", "Al", "As", "As", "As", "As", "As", "Al", "Al", "Al", "Al", "Al", "As", "As", "As", "As", "As", "Al", "Al", "Al", "Al", "Al", "As", "As", "As", "As", "As", "Al", "Al", "Al", "Al", "Al", "As", "As", "As", "As", "As", "Al", "Al", "Al", "Al", "Al", "As", "As", "As", "As", "As", "As", "Al", "Al", "Al", "Al", "Al", "Al", "Al", "Al", "Al", "Al", "Ni", "Ni", "Ni", "Ni", "Ni", "Ni", "Ni", "Ni", "Ni", "Ni", "Al", "Al", "Al", "Al", "Al", "Al", "Al", "Al", "Al", "Al", "Ni", "Ni", "Ni", "Ni", "Ni", "Ni", "Ni", "Ni", "Ni", "Ni", "Al", "Al", "Al", "Al", "Al", "Al", "Al", "Al", "Al", "Al", "Ni", "Ni", "Ni", "Ni", "Ni", "Ni", "Ni", "Ni", "Ni", "Ni"], "cartesian_positions_angstrom": [[-6.012, 5.972, -16.609], [-5.635, 8.775, -16.585], [-2.377, 11.181, -16.577], [2.782, 7.574, -16.565], [-2.77, 8.365, -16.574], [-3.174, 5.556, -16.532], [-0.816, 2.375, -16.524], [-0.41, 5.184, -16.506], [-3.589, 2.74, -16.495], [0.0, 7.968, -16.495], [-4.007, 9.976, -15.206], [-4.392, 7.178, -15.186], [-7.633, 4.758, -15.185], [-4.801, 4.336, -15.054], [0.802, 3.593, -15.046], [1.194, 6.374, -15.003], [-1.182, 9.569, -15.005], [-1.561, 6.8, -14.938], [1.575, 9.147, -14.947], [-1.996, 3.964, -14.907], [-6.012, 5.969, -13.842], [2.86, 7.53, -13.731], [-2.843, 8.416, -13.728], [-2.473, 11.217, -13.718], [-5.543, 8.745, -13.711], [-3.266, 5.617, -13.655], [-0.733, 2.305, -13.658], [-0.367, 5.137, -13.577], [-3.635, 2.791, -13.589], [0.007, 7.984, -13.305], [-4.089, 8.489, -11.533], [-3.946, 11.494, -11.506], [0.02, 6.118, -11.391], [-0.011, 9.888, -11.387], [-3.966, 6.062, -11.244], [-0.047, 1.886, -11.245], [2.143, 6.006, -10.137], [-2.127, 10.041, -10.133], [-1.902, 6.053, -9.859], [-2.109, 1.953, -9.852], [-6.019, 6.006, -9.836], [-2.006, 8.103, -8.523], [2.011, 4.066, -8.535], [-2.003, 4.006, -8.502], [2.0, 7.937, -8.512], [-6.022, 3.946, -8.521], [-4.01, 8.033, -7.105], [-0.004, 8.025, -7.098], [0.008, 4.012, -7.094], [4.007, 8.014, -7.099], [-4.014, 4.009, -7.091], [0.007, 10.03, -5.673], [-4.017, 6.024, -5.682], [-4.014, 10.03, -5.669], [0.004, 2.0, -5.682], [-0.008, 6.019, -5.675], [2.007, 6.021, -4.257], [-2.007, 2.007, -4.257], [-2.007, 6.021, -4.257], [-2.007, 10.034, -4.257], [-6.021, 6.021, -4.257], [2.007, 8.028, -2.838], [-2.007, 4.014, -2.838], [-2.007, 8.028, -2.838], [-6.021, 4.014, -2.838], [2.007, 4.014, -2.838], [-4.014, 8.028, -1.419], [4.014, 8.028, -1.419], [0.0, 4.014, -1.419], [0.0, 8.028, -1.419], [-4.014, 4.014, -1.419], [-4.014, 10.034, 0.0], [0.0, 2.007, 0.0], [0.0, 6.021, 0.0], [-4.014, 2.007, 0.0], [-4.014, 6.021, 0.0], [-2.007, 6.021, 1.419], [-2.007, 10.034, 1.419], [-6.021, 6.021, 1.419], [2.007, 6.021, 1.419], [-2.007, 2.007, 1.419], [-2.007, 8.028, 2.838], [-6.021, 4.014, 2.838], [2.007, 4.014, 2.838], [2.007, 8.028, 2.838], [-2.007, 4.014, 2.838], [0.0, 4.014, 4.257], [0.0, 8.028, 4.257], [-4.014, 4.014, 4.257], [-4.014, 8.028, 4.257], [0.0, 0.0, 4.257], [0.006, 6.024, 5.68], [-4.018, 2.004, 5.68], [-4.015, 6.013, 5.673], [-4.011, 10.034, 5.667], [0.004, 2.014, 5.673], [-2.003, 2.004, 7.087], [-2.008, 6.024, 7.089], [2.018, 6.012, 7.096], [-2.014, 10.036, 7.1], [-6.019, 6.016, 7.099], [2.069, 8.024, 8.515], [-2.005, 4.014, 8.497], [-5.932, 8.022, 8.512], [-6.1, 4.011, 8.519], [-2.065, 8.027, 8.526], [0.007, 8.024, 9.825], [0.048, 3.911, 9.847], [-4.051, 4.111, 9.855], [-4.03, 11.913, 10.124], [-3.999, 8.156, 10.132], [0.099, 5.975, 11.236], [-0.062, 10.071, 11.239], [0.129, 1.99, 11.37], [-4.125, 6.032, 11.384], [2.532, 6.092, 11.501], [-2.491, 9.942, 11.519], [-6.002, 6.015, 13.282], [-3.158, 5.641, 13.576], [-0.818, 2.375, 13.564], [-0.328, 5.276, 13.645], [-3.643, 2.74, 13.649], [-2.757, 8.49, 13.706], [2.806, 7.548, 13.702], [-2.43, 11.187, 13.716], [-5.558, 8.866, 13.716], [0.026, 8.022, 13.833], [-1.983, 4.005, 14.896], [0.856, 3.562, 14.917], [-4.83, 4.449, 14.936], [-7.589, 4.831, 14.967], [-4.406, 7.205, 14.994], [-1.61, 6.81, 15.042], [-2.352, 1.205, 15.04], [1.239, 6.401, 15.176], [-1.19, 9.641, 15.177], [-3.996, 10.024, 15.194], [-6.008, 6.014, 16.486], [-0.751, 2.41, 16.487], [-3.21, 5.597, 16.478], [-0.386, 5.175, 16.508], [-3.575, 2.832, 16.507], [-6.401, 3.243, 16.557], [-5.604, 8.787, 16.561], [-2.794, 8.403, 16.565], [2.843, 7.644, 16.57], [0.027, 8.02, 16.589], [-4.394, 7.18, 17.948], [-4.788, 4.428, 17.941], [-1.169, 9.652, 17.948], [-1.602, 6.772, 17.933], [0.818, 3.585, 17.969], [-7.599, 4.842, 17.986], [-3.991, 10.026, 17.973], [-1.982, 4.003, 17.925], [-2.363, 1.239, 17.949], [1.214, 6.391, 17.955], [-2.778, 8.411, 19.417], [-3.181, 5.602, 19.424], [-3.587, 2.812, 19.42], [0.015, 8.02, 19.41], [-5.598, 8.814, 19.432], [-5.989, 6.015, 19.437], [-6.388, 3.212, 19.425], [-0.39, 5.206, 19.425], [-0.79, 2.411, 19.434], [2.823, 7.622, 19.426], [-4.352, 7.198, 20.898], [-4.763, 4.403, 20.906], [-1.16, 9.62, 20.881], [-1.585, 6.814, 20.916], [0.805, 3.615, 20.903], [-7.604, 4.81, 20.894], [-3.969, 10.016, 20.872], [-2.005, 4.014, 20.923], [-2.419, 1.206, 20.898], [1.184, 6.435, 20.878]]}}, {"contact_face": "(110)", "contact_strains_percent": [-0.9, -6.6], "area_angstrom2": 64.4, "formula": "Al74As28Ni42", "electron_barrier_eV": 0.95, "hole_barrier_eV": 1.05, "interface_energy_J_per_m2": 1.23, "k_mesh": [4, 4, 1], "largest_force_eV_per_angstrom": 0.035, "relaxation_settled": true, "thickest_mixed_layer_angstrom": 0.0, "contact_atoms": 84, "contact_atoms_over_3.6_angstrom_from_the_semiconductors": 62, "structure_from_the_learned_potential": {"lattice_angstrom": [[8.028, 0.0, 0.0], [0.0, 8.028, 0.0], [-2.0, -4.009, 36.72]], "species": ["Al", "Al", "Al", "Al", "Al", "Al", "Ni", "Ni", "Ni", "Ni", "Ni", "Ni", "Ni", "Ni", "Ni", "Ni", "Ni", "Ni", "Al", "Al", "Al", "Al", "Al", "Al", "Al", "Al", "Al", "Al", "As", "As", "As", "As", "Al", "Al", "Al", "Al", "As", "As", "As", "As", "Al", "Al", "Al", "Al", "As", "As", "As", "As", "Al", "Al", "Al", "Al", "As", "As", "As", "As", "Al", "Al", "Al", "Al", "As", "As", "As", "As", "Al", "Al", "Al", "Al", "As", "As", "As", "As", "Al", "Al", "Al", "Al", "As", "As", "As", "As", "Al", "Al", "Al", "Al", "Ni", "Ni", "Al", "Al", "Al", "Al", "Al", "Al", "Ni", "Ni", "Ni", "Ni", "Ni", "Ni", "Ni", "Ni", "Ni", "Ni", "Al", "Al", "Al", "Al", "Al", "Al", "Ni", "Al", "Ni", "Al", "Ni", "Al", "Ni", "Al", "Ni", "Al", "Ni", "Al", "Ni", "Al", "Ni", "Al", "Ni", "Al", "Ni", "Al", "Ni", "Al", "Ni", "Al", "Ni", "Al", "Ni", "Al", "Ni", "Al", "Ni", "Al", "Ni", "Al", "Ni", "Al"], "cartesian_positions_angstrom": [[6.025, 7.36, -14.253], [2.011, 7.36, -14.253], [2.011, 4.674, -14.252], [6.025, 4.674, -14.252], [2.011, 2.004, -14.25], [6.025, 2.004, -14.25], [0.004, 3.335, -14.205], [4.018, 3.335, -14.205], [8.032, 0.672, -14.206], [4.018, 0.672, -14.206], [0.004, 6.017, -14.186], [4.018, 6.017, -14.186], [2.012, 6.018, -12.226], [6.026, 6.018, -12.226], [6.025, 0.687, -12.189], [2.011, 0.687, -12.189], [2.011, 3.319, -12.186], [6.025, 3.319, -12.186], [8.032, 2.003, -12.089], [4.018, 2.003, -12.089], [8.032, 4.688, -12.049], [4.019, 4.688, -12.049], [8.032, 7.348, -12.051], [4.019, 7.348, -12.051], [6.023, 2.005, -10.088], [2.009, 2.005, -10.088], [2.003, 6.017, -9.958], [6.016, 6.017, -9.958], [2.007, 0.024, -8.54], [6.02, 3.985, -8.537], [6.021, 0.025, -8.54], [2.006, 3.985, -8.538], [8.027, 0.012, -7.099], [4.013, 0.012, -7.099], [8.026, 4.003, -7.097], [4.012, 4.003, -7.097], [4.014, 6.021, -5.696], [4.014, 2.006, -5.678], [8.028, 6.021, -5.696], [8.028, 2.006, -5.678], [6.021, 2.007, -4.257], [6.021, 6.021, -4.257], [2.007, 2.007, -4.257], [2.007, 6.021, -4.257], [6.021, 4.014, -2.838], [6.021, 0.0, -2.838], [2.007, 4.014, -2.838], [2.007, 0.0, -2.838], [0.0, 0.0, -1.419], [0.0, 4.014, -1.419], [4.014, 0.0, -1.419], [4.014, 4.014, -1.419], [0.0, 2.007, 0.0], [0.0, 6.021, 0.0], [4.014, 2.007, 0.0], [4.014, 6.021, 0.0], [2.007, 6.021, 1.419], [2.007, 2.007, 1.419], [6.021, 6.021, 1.419], [6.021, 2.007, 1.419], [2.007, 0.0, 2.838], [2.007, 4.014, 2.838], [6.021, 0.0, 2.838], [6.021, 4.014, 2.838], [4.014, 4.014, 4.257], [4.014, 0.0, 4.257], [8.028, 4.014, 4.257], [8.028, 0.0, 4.257], [4.013, 6.02, 5.71], [4.013, 2.006, 5.66], [8.028, 6.02, 5.71], [8.027, 2.006, 5.66], [2.006, 2.009, 7.055], [6.02, 2.009, 7.055], [2.006, 6.022, 7.139], [6.02, 6.022, 7.139], [2.007, 0.043, 8.528], [6.021, 0.043, 8.528], [2.007, 3.972, 8.529], [6.021, 3.971, 8.529], [0.0, 0.327, 9.982], [4.014, 0.327, 9.982], [0.0, 3.695, 9.982], [4.014, 3.695, 9.982], [0.005, 2.012, 11.824], [4.018, 2.012, 11.824], [2.013, 6.025, 11.943], [6.026, 6.025, 11.943], [2.012, 0.674, 12.057], [6.026, 0.674, 12.057], [2.012, 3.349, 12.058], [6.026, 3.349, 12.058], [0.005, 7.361, 12.139], [4.019, 7.361, 12.139], [0.006, 4.689, 12.14], [4.019, 4.689, 12.14], [6.029, 7.364, 14.129], [2.015, 7.364, 14.129], [6.029, 4.683, 14.131], [2.015, 4.683, 14.131], [2.015, 2.01, 14.16], [6.029, 2.01, 14.16], [4.022, 3.335, 14.151], [0.008, 3.335, 14.151], [0.008, 0.685, 14.151], [4.022, 0.685, 14.151], [4.022, 6.024, 14.196], [0.009, 6.024, 14.196], [0.012, 4.683, 16.258], [2.018, 3.35, 16.235], [4.025, 4.683, 16.258], [6.032, 3.35, 16.235], [0.012, 7.364, 16.258], [2.018, 6.023, 16.233], [4.025, 7.364, 16.258], [6.032, 6.023, 16.233], [0.012, 2.009, 16.241], [2.018, 0.668, 16.235], [4.026, 2.009, 16.241], [6.032, 0.668, 16.235], [6.033, 4.684, 18.329], [0.012, 3.345, 18.322], [2.019, 4.684, 18.329], [4.026, 3.345, 18.322], [6.033, 7.361, 18.329], [0.012, 6.023, 18.323], [2.019, 7.361, 18.329], [4.026, 6.023, 18.323], [6.033, 2.009, 18.324], [0.012, 0.672, 18.322], [2.019, 2.009, 18.324], [4.026, 0.672, 18.322], [4.026, 4.684, 20.392], [6.032, 3.345, 20.425], [0.012, 4.684, 20.392], [2.019, 3.345, 20.425], [4.026, 7.361, 20.393], [6.032, 6.022, 20.418], [0.012, 7.361, 20.392], [2.019, 6.022, 20.418], [4.026, 2.009, 20.386], [6.032, 0.672, 20.426], [0.012, 2.009, 20.386], [2.019, 0.672, 20.426]]}, "structure_relaxed_in_r2scan": {"lattice_angstrom": [[8.028, 0.0, 0.0], [0.0, 8.028, 0.0], [-2.003, -4.005, 36.749]], "species": ["Al", "Al", "Al", "Al", "Al", "Al", "Ni", "Ni", "Ni", "Ni", "Ni", "Ni", "Ni", "Ni", "Ni", "Ni", "Ni", "Ni", "Al", "Al", "Al", "Al", "Al", "Al", "Al", "Al", "Al", "Al", "As", "As", "As", "As", "Al", "Al", "Al", "Al", "As", "As", "As", "As", "Al", "Al", "Al", "Al", "As", "As", "As", "As", "Al", "Al", "Al", "Al", "As", "As", "As", "As", "Al", "Al", "Al", "Al", "As", "As", "As", "As", "Al", "Al", "Al", "Al", "As", "As", "As", "As", "Al", "Al", "Al", "Al", "As", "As", "As", "As", "Al", "Al", "Al", "Al", "Ni", "Ni", "Al", "Al", "Al", "Al", "Al", "Al", "Ni", "Ni", "Ni", "Ni", "Ni", "Ni", "Ni", "Ni", "Ni", "Ni", "Al", "Al", "Al", "Al", "Al", "Al", "Ni", "Al", "Ni", "Al", "Ni", "Al", "Ni", "Al", "Ni", "Al", "Ni", "Al", "Ni", "Al", "Ni", "Al", "Ni", "Al", "Ni", "Al", "Ni", "Al", "Ni", "Al", "Ni", "Al", "Ni", "Al", "Ni", "Al", "Ni", "Al", "Ni", "Al", "Ni", "Al"], "cartesian_positions_angstrom": [[6.025, 7.351, -14.263], [2.011, 7.351, -14.263], [2.011, 4.679, -14.262], [6.025, 4.679, -14.262], [2.011, 2.001, -14.253], [6.024, 2.001, -14.253], [0.004, 3.33, -14.203], [4.018, 3.33, -14.203], [8.031, 0.672, -14.204], [4.018, 0.672, -14.204], [0.004, 6.015, -14.178], [4.018, 6.015, -14.178], [2.01, 6.015, -12.235], [6.024, 6.015, -12.235], [6.024, 0.677, -12.204], [2.01, 0.677, -12.204], [2.01, 3.326, -12.204], [6.024, 3.326, -12.204], [8.031, 2.002, -12.073], [4.017, 2.002, -12.073], [8.031, 4.684, -12.052], [4.017, 4.684, -12.052], [8.031, 7.346, -12.052], [4.017, 7.346, -12.052], [6.023, 2.003, -10.092], [2.009, 2.003, -10.092], [2.009, 6.017, -9.969], [6.022, 6.017, -9.969], [2.007, 0.025, -8.542], [6.021, 3.982, -8.541], [6.021, 0.025, -8.542], [2.007, 3.982, -8.541], [8.028, 0.009, -7.1], [4.014, 0.009, -7.1], [8.028, 4.001, -7.1], [4.014, 4.001, -7.1], [4.014, 6.019, -5.688], [4.014, 2.005, -5.671], [8.028, 6.019, -5.688], [8.028, 2.005, -5.671], [6.021, 2.007, -4.257], [6.021, 6.021, -4.257], [2.007, 2.007, -4.257], [2.007, 6.021, -4.257], [6.021, 4.014, -2.838], [6.021, 0.0, -2.838], [2.007, 4.014, -2.838], [2.007, 0.0, -2.838], [0.0, 0.0, -1.419], [0.0, 4.014, -1.419], [4.014, 0.0, -1.419], [4.014, 4.014, -1.419], [0.0, 2.007, 0.0], [0.0, 6.021, 0.0], [4.014, 2.007, 0.0], [4.014, 6.021, 0.0], [2.007, 6.021, 1.419], [2.007, 2.007, 1.419], [6.021, 6.021, 1.419], [6.021, 2.007, 1.419], [2.007, 0.0, 2.838], [2.007, 4.014, 2.838], [6.021, 0.0, 2.838], [6.021, 4.014, 2.838], [4.014, 4.014, 4.257], [4.014, 0.0, 4.257], [8.028, 4.014, 4.257], [8.028, 0.0, 4.257], [4.013, 6.021, 5.704], [4.014, 2.007, 5.653], [8.027, 6.021, 5.704], [8.028, 2.007, 5.653], [2.007, 2.008, 7.06], [6.021, 2.008, 7.06], [2.007, 6.022, 7.142], [6.021, 6.022, 7.142], [2.007, 0.043, 8.533], [6.021, 0.043, 8.533], [2.008, 3.974, 8.533], [6.021, 3.974, 8.533], [0.001, 0.371, 9.988], [4.015, 0.371, 9.988], [0.001, 3.648, 9.987], [4.015, 3.648, 9.987], [0.002, 2.01, 11.822], [4.016, 2.01, 11.822], [2.01, 6.024, 11.942], [6.024, 6.024, 11.942], [2.01, 0.678, 12.076], [6.023, 0.678, 12.076], [2.009, 3.342, 12.075], [6.023, 3.342, 12.075], [0.003, 7.356, 12.128], [4.016, 7.356, 12.128], [0.003, 4.692, 12.127], [4.016, 4.692, 12.127], [6.026, 7.36, 14.113], [2.012, 7.36, 14.113], [6.026, 4.688, 14.113], [2.012, 4.688, 14.113], [2.013, 2.01, 14.16], [6.027, 2.01, 14.16], [4.019, 3.335, 14.143], [0.006, 3.335, 14.143], [0.006, 0.685, 14.143], [4.019, 0.685, 14.144], [4.019, 6.024, 14.19], [0.005, 6.024, 14.19], [0.008, 4.684, 16.269], [2.014, 3.352, 16.224], [4.021, 4.684, 16.269], [6.028, 3.352, 16.224], [0.008, 7.364, 16.269], [2.014, 6.024, 16.227], [4.021, 7.364, 16.27], [6.028, 6.024, 16.227], [0.007, 2.01, 16.262], [2.014, 0.668, 16.224], [4.021, 2.01, 16.262], [6.028, 0.668, 16.224], [6.029, 4.687, 18.333], [0.008, 3.345, 18.335], [2.015, 4.687, 18.333], [4.022, 3.345, 18.335], [6.029, 7.36, 18.333], [0.008, 6.024, 18.331], [2.015, 7.36, 18.333], [4.022, 6.024, 18.331], [6.029, 2.01, 18.31], [0.008, 0.675, 18.335], [2.015, 2.01, 18.31], [4.022, 0.675, 18.335], [4.022, 4.69, 20.407], [6.029, 3.343, 20.439], [0.008, 4.69, 20.407], [2.015, 3.343, 20.439], [4.022, 7.357, 20.407], [6.029, 6.024, 20.433], [0.008, 7.357, 20.407], [2.015, 6.024, 20.433], [4.022, 2.01, 20.394], [6.029, 0.677, 20.439], [0.009, 2.01, 20.394], [2.015, 0.677, 20.439]]}}], "notes_on_the_results": {"notes": ["the search could add or remove atoms at the chemical potentials given, as if from a reservoir, and the interface energy includes what that gained; had the two crystals been their only source, with pure elements left over, the same cells would give 1.69 J/m², or less if those elements reacted in turn"]}, "run_times": ["structure search with the learned potential PET-MAD, 6 runs (107 to 177 atoms): 545 to 1,014 s each on 16 vCPUs (AMD EPYC, Intel Xeon).", "r²SCAN relaxation in our DFT code, 3 runs (135 to 177 atoms): 87 to 167 s each on 16 vCPUs (AMD EPYC).", "r²SCAN single point in our DFT code (135 atoms): 972 s on 16 vCPUs (Intel Xeon).", "r²SCAN single point in our DFT code, 2 runs (144 to 177 atoms): 128 to 310 s each on 16 vCPUs (AMD EPYC)."]}